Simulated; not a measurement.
{"formula": "Rb2LiInBr6", "space_group": "Fm-3m", "property": "spin–orbit splittings at the band edges", "method": {"name": "r²SCAN with spin–orbit coupling", "program": "dft", "known_error": "In our tests on 11 semiconductors with no atom heavier than tellurium, r²SCAN's split-off energies were typically 5% under the measured ones (in Carrier and Wei, arXiv:cond-mat/0403409), while its gaps are usually too narrow, and its spin splittings have had only one test against measurement (Sakano et al., arXiv:1205.3005)."}, "notes": ["The bands, and so the gap, were made self-consistent with spin–orbit coupling, with no atom moved.", "The crystal has an inversion, which with time reversal keeps every level twofold, so no band's spins are split.", "The remaining notes are on the crystal's structure and ground state.", "The gap of a halide in r²SCAN+rVV10 is typically 25 to 35% too narrow, by our tests."], "values": {"r²SCAN_gap_without_the_coupling_eV": 2.26, "r²SCAN_gap_with_the_coupling_eV": 2.16, "valence_top_at": "Γ", "conduction_bottom_at": "Γ", "valence_split_off_energy_eV": 0.3, "valence_spin_splitting_meV": 0, "valence_spin_splitting_coefficient_α_eV_Å": 0, "conduction_spin_splitting_meV": 0, "conduction_spin_splitting_coefficient_α_eV_Å": 0}, "structure": {"cell": {"a": 10.697}, "sites": [["Rb", "8c", 0.25, 0.25, 0.25], ["Li", "4a", 0, 0, 0], ["In", "4b", 0.5, 0.5, 0.5], ["Br", "24e", 0.2508, 0, 0]], "relaxed_in": "r²SCAN+rVV10", "starting_structure": "a calculated one from the Alexandria database"}, "ground_state": {"method": "r²SCAN+rVV10", "program": "dft", "energy_above_hull_meV_per_atom": 13, "magnetic_order": "none"}, "notes_on_the_results": {"notes": ["Without the coupling, the valence edge at Γ is a threefold level. With it, the edge there is fourfold, counting spins, and a twofold level lies 303 meV lower, which is the split-off energy.", "Without the coupling, the conduction edge isn't a threefold level that lies clear of the other bands, so it gets no split-off energy.", "The remaining notes are on the crystal's structure and ground state.", "Another structure of this formula, one from Alexandria in space group P2_1/c, lies 7 meV per atom below the crystal."]}, "run_times": {"this_property": ["r²SCAN single point, 2 runs (10 atoms): 4 s (3×3×3 k-mesh) and 8 s (5×5×5 k-mesh) on 4 vCPUs (Intel Xeon).", "r²SCAN single point with band energies, 2 runs (10 atoms, 3×3×3 k-mesh): 4 s (bands at 2 k-points) and 6 s (bands at 20 k-points) on 4 vCPUs (Intel Xeon).", "r²SCAN+SOC single point with band energies (10 atoms, 3×3×3 k-mesh, with a search for the band edges over many further k-points): 7 s on 16 vCPUs (Intel Xeon).", "Together these used 3.3 vCPU-minutes."]}}